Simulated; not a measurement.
{"formula": "Be2GeSiP4", "space_group": "I-4", "property": "point defect", "of": {"defect": "Al on Si's site"}, "method": {"name": "HSE06 supercell at one k-point, with the atoms held where r²SCAN left them after a search in PBEsol, and corrected for its size", "program": "VASP 6.6.1, with our DFT code for the band gap and the permittivities, and pydefect 0.10.1 for the correction", "known_error": "Only two deep acceptors' levels were checked, which were 0.06 and 0.13 eV deeper than measured."}, "notes": ["Charges from +1 to −1 were calculated, in a supercell of 48 atoms whose images lie 9.6 Å apart. There, at one mean-value k-point, away from Γ, VASP relaxed eight defect structures with PBEsol, and then, with r²SCAN, the best at each charge that the defect held. A relaxation stops, often at its first step in the second functional, once it is predicted to gain under 4 meV more in the first or 8 meV in the second, and that gain is counted. One that runs out of steps may have up to 50 meV left. The size correction (after Kumagai and Oba) uses a static permittivity of 10.2 to 10.6 by axis.", "Only the nearest neighbours are listed, so longer bonds may be left out.", "A shallow level's depth isn't the hybrid's own, since the model takes its mass and permittivity from the study in r²SCAN."], "caution": "Some of these results are doubtful; see the notes after them.", "structure": {"cell": {"a": 5.152, "c": 10.293}, "sites": [["Be", "2a", 0, 0, 0], ["Be", "2c", 0, 0.5, 0.25], ["Ge", "2b", 0, 0, 0.5], ["Si", "2d", 0, 0.5, 0.75], ["P", "8g", 0.2306, 0.2437, 0.1274]], "relaxed_in": "r²SCAN", "starting_structure": "a calculated one from the Open Quantum Materials Database"}, "values": {"host_band_gap_eV": 1.58, "stable_charges": [0, -1], "transition_levels": [{"charges": "0/-1", "above_valence_band_eV": 0.06, "below_conduction_band_eV": 1.52, "kind": "shallow acceptor"}]}, "ground_state": {"method": "r²SCAN", "program": "our DFT code", "energy_above_hull_meV_per_atom": 0, "magnetic_order": "none"}, "notes_on_the_results": {"notes": ["VASP then ran HSE06 on two of the defect's structures and on the perfect cell, with the atoms held. Those are the states that were stable in r²SCAN or might become so, and the hybrid hasn't tested any other charge. The valence-band top is the perfect cell's highest level, moved by r²SCAN's step from its k-point to the true top, and the gap of 1.6 eV is HSE06's by our DFT code.", "As the Fermi level rises through the gap, the defect's charge goes from 0 to −1. (0/−1) is shallow: no deeper state of its hole was found, and a hydrogen-like model with a calculated band mass of 0.48 free-electron masses binds it by roughly 0.062 eV. No positive state was found to be stable in the gap.", "Counting from the valence-band top, the study from r²SCAN's energies, in the same gap, has (0/−1) shallow, about 0.062 eV from the valence-band top by a hydrogen-like model.", "At a charge of −1, it has 4 P at 2.33 Å, where Si had 4 P at 2.26 Å.", "In HSE06 some of the charge is in a band at a charge of 0, so that state is left out.", "These further numbers aren't settled. A state at a charge of 0 isn't counted, since some of the charge is in a band. If it is counted, then by HSE06's own states, at 0 and −1, (0/−1) lies 0.29 eV above the valence-band top. The energy of so spread a hole depends on the cell. At its one k-point, the perfect crystal's highest filled level lies 0.20 eV below the valence-band top, and the hole gains up to 0.16 eV by exchange with itself.", "The remaining notes are on the crystal's structure and ground state.", "At its size, the gap in r²SCAN is typically 20 to 40% too narrow, by our tests, and can be under half the real one."]}, "run_times": {"this_property": ["Our DFT code, r²SCAN single point (8 atoms, 75 k-points): 7 s on 4 vCPUs (AMD EPYC).", "Our DFT code, HSE06 single point with band energies (8 atoms, 128 k-points, bands at 2 k-points): 36 s on 16 vCPUs (AMD EPYC).", "Our DFT code, r²SCAN single point with band energies (8 atoms, 128 k-points, bands at 4 k-points): 7 s on 4 vCPUs (AMD EPYC).", "Our DFT code, r²SCAN DFPT Γ-point phonons, permittivity and Born charges with their ground state (8 atoms, 128 k-points, 432-point k-mesh for the density and further k-points of its own for the field's response): 24 s on 16 vCPUs (AMD EPYC).", "pydefect, finite-size charge corrections, 8 runs: 2 to 3 s each on 4 vCPUs, summing to 17 s.", "Its runs, timed or not, include those on the perfect crystal, and the semilocal search for the defect's structures."]}}